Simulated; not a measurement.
{"formula": "CaV2O4", "space_group": "Fddd", "property": "surface energy and band edges", "of": {"face": "(1 1 1)", "terminations": ["Ca, with 2 O at 0.67 Å and 2 O at 0.86 Å beneath it as cut", "V, with Ca at 0.63 Å beneath it as cut"]}, "method": {"name": "r²SCAN+U (U = 1 eV on V) on a slab", "program": "dft"}, "notes": ["The cut breaks 9.0 V–O (2.01 to 2.11 Å) and 6.0 Ca–O (2.19 Å) bonds per nm², for the two new faces together.", "The slab's two sides differ, so its energy and stress are their means, and any pair of numbers is in the order of the terminations.", "With a U, the d or f electrons at a face may have several states, and no other was sought.", "The slab is bare and stoichiometric. A learned potential (PET-OMat) chose its cut.", "The remaining notes are on the crystal's structure and ground state.", "In our tests on oxides, the gap in r²SCAN with a U missed measured ones by 0.5 eV on average, and was about as often too wide as too narrow.", "r²SCAN+U can choose the wrong magnetic order, or give one to a crystal that really has none."], "caution": "Some of these results are doubtful; see the notes after them.", "structure": {"origin_choice": 2, "cell": {"a": 8.215, "b": 8.777, "c": 9.33}, "sites": [["Ca", "8a", 0.125, 0.125, 0.125], ["V", "16d", 0.5, 0.5, 0.5], ["O", "32h", 0.0078, 0.0217, 0.7253]], "relaxed_in": "r²SCAN+U (U = 1 eV on V)", "starting_structure": "a calculated one from the Materials Project", "slab": {"atoms": 112, "thickness_A": 20.2, "surface_cell": {"a": 6.4, "b": 10.42, "gamma": 92.1}}}, "values": {"mean_surface_energy_J_per_m2": null, "ionisation_energy_eV": null, "electron_affinity_eV": null}, "ground_state": {"method": "r²SCAN+U", "program": "dft", "energy_above_hull_meV_per_atom": 77, "magnetic_order": "antiferromagnetic"}, "notes_on_the_results": {"notes": ["As cut, the slab has an electric field inside, from a polar cut or from charge that passes between its sides, and it wasn't relaxed. Another termination of this face needn't have one. Such a field tilts a slab's levels, and makes its energy depend on its thickness. So its figures are unreliable, and none is given as a value.", "The remaining notes are on the crystal's structure and ground state.", "The crystal's relaxation began in space group I4_1/amd with 14 atoms in the primitive cell, and didn't keep that symmetry.", "The crystal lies 77 meV per atom above another structure of this formula, one from the Materials Project in space group P2_1/c."], "on_the_method": {"known_error": "None applies, since it gives no value."}}, "run_times": {"this_property": ["The learned potential PET-OMat, first guess at the structure, which DFT may not use (28 atoms): 12 s on 4 vCPUs (AMD EPYC).", "The learned potential PET-OMat, screening and relaxations of candidate slabs, 4 runs: from 2.1 min (at most 96 atoms, 1 face) to 15 min (at most 200 atoms, 7 faces) on 16 vCPUs, summing to 27 min.", "r²SCAN+U relaxation in a fixed cell, 8 runs (spin-polarised): from 47 s (28 atoms, 54 k-points, 5 steps) to 31 min (140 atoms, 9 k-points, cell with vacuum, 6 steps) on 16 vCPUs, summing to 74 min.", "r²SCAN+U single point, 5 runs (28 atoms, spin-polarised): from 21 s (54 k-points) to 2.7 min (128 k-points) on 4 vCPUs, summing to 6.7 min.", "r²SCAN+U single point, 9 runs (spin-polarised): from 46 s (28 atoms, 105 k-points) to 57 min (140 atoms, 9 k-points, cell with vacuum) on 16 vCPUs, summing to 1.8 h.", "r²SCAN+U single point (112 atoms, 54 k-points, spin-polarised, cell with vacuum): 35 min on 32 vCPUs (Intel Xeon).", "r²SCAN+U single point with band energies (140 atoms, 16 k-points, bands at 20 k-points, spin-polarised, cell with vacuum): 34 min on 16 vCPUs (Intel Xeon).", "r²SCAN+U single point with band energies (28 atoms, 32 k-points, bands at 1 k-point, spin-polarised): 43 s on 4 vCPUs (Intel Xeon).", "HSE06 single point with band energies (28 atoms, 32 k-points, bands at 3 k-points, spin-polarised): 3.1 min on 16 vCPUs (AMD EPYC).", "HSE06 single point, with its SCF unconverged, 2 runs (84 atoms, 4 k-points, spin-polarised, cell with vacuum): 38 to 39 min each on 32 vCPUs (Intel Xeon).", "Together these used 127 vCPU-hours.", "These runs were for 5 cuts of its faces together."]}}